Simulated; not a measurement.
{"formula": "FeAl", "space_group": "P4/mmm", "property": "surface energy and work function", "of": {"face": "(1 0 0)", "termination": "half a plane of Fe, with Al at 1.53 Å beneath it as cut"}, "method": {"name": "r²SCAN on a slab", "program": "dft", "known_error": "In our r²SCAN tests on four faces of Fe and Ni, work functions were 0.25 to 1.0 eV too low, and Fe's mean surface energy matched measurement; other magnets' are untested."}, "notes": ["The slab was started in the crystal's magnetic order, and no other was tried at the face.", "The surface stress is rough: in our test on one face of a metal, it went from 0.8 to 1.9 N/m with the mesh and the thickness.", "The moments are sizes, for each element's outermost atoms, however deep those lie. Each is within a sphere whose radius is about 0.4 of its atom's shortest bond, so a change in that bond at the face changes the value by that alone.", "The cut leaves half of one plane on each side, and a face that ends in a whole plane can have very different values.", "The cut breaks 48.3 Fe–Al (2.55 Å) bonds per nm², for the two new faces together.", "The slab is bare and stoichiometric. A learned potential (PET-OMat) chose its cut and starting positions, from which r²SCAN relaxed it. A reconstruction may have been missed, and no other thickness was tried.", "The remaining notes are on the crystal's structure and ground state.", "A real form can lie above another if it is made at high pressure or temperature. DFT can also misrank two forms, as r²SCAN puts rutile above anatase, and hcp Co above bcc.", "r²SCAN puts the magnetic metals Cr, Fe and Co too low in energy beside many of their compounds, so one that has been made can seem unstable, most of all where that element is among its competing phases.", "r²SCAN can give a metal moments that are too large, or that the real one lacks, and can choose the wrong order."], "values": {"surface_energy_J_per_m2": 2.25, "work_function_eV": 4.15, "tensile_surface_stress_averaged_over_directions_N_per_m": 2.2, "outer_atoms_move_out_from_slab_middle_A": {"Fe": 0.05}, "moment_within_spheres_of_topmost_atoms_μB": {"Fe": 2.93}, "their_moment_within_spheres_in_the_crystal_μB": {"Fe": 2.27}}, "structure": {"cell": {"a": 3.052, "c": 2.711}, "sites": [["Fe", "1a", 0, 0, 0], ["Al", "1d", 0.5, 0.5, 0.5]], "relaxed_in": "r²SCAN", "starting_structure": "a measured one from the Crystallography Open Database", "slab": {"atoms": 32, "thickness_A": 12.2, "surface_cell": {"a": 2.71, "b": 12.21, "gamma": 90.0}}}, "ground_state": {"method": "r²SCAN", "program": "dft", "energy_above_hull_meV_per_atom": 45, "magnetic_order": "antiferromagnetic"}, "notes_on_the_results": {"notes": ["Another cut of this face gives 2.27 J/m², as the mean of its two sides.", "The remaining notes are on the crystal's structure and ground state.", "The crystal's relaxation began in space group Pm-3m with 2 atoms in the primitive cell, and didn't keep that symmetry.", "Another structure of this formula, one built by analogy with a form of FeGa, in space group R-3m, lies 34 meV per atom below the crystal."]}, "run_times": {"this_property": ["The learned potential PET-OMat, first guess at the structure, which DFT may not use (4 atoms): 9 s on 4 vCPUs (AMD EPYC).", "The learned potential PET-OMat, screening and relaxations of candidate slabs, 3 runs (at most 96 atoms): from 25 s (1 face) to 2.7 min (12 faces) on 16 vCPUs (AMD EPYC), summing to 3.6 min.", "r²SCAN relaxation in a fixed cell, 4 runs (spin-polarised, cell with vacuum): from 2.0 min (16 atoms, 81 k-points, 5 steps) to 12 min (32 atoms, 42 k-points, 4 steps) on 16 vCPUs, summing to 22 min.", "r²SCAN single point, 5 runs (spin-polarised): from 61 s (8 atoms, 2,200 k-points) to 6.3 min (32 atoms, 100 k-points, cell with vacuum) on 16 vCPUs, summing to 13 min.", "r²SCAN single point, 3 runs (4 atoms, spin-polarised): from 33 s (4,056 k-points) to 1.9 min (3,960 k-points) on 4 vCPUs, summing to 3.7 min.", "Together these used 11 vCPU-hours.", "These runs were for 4 cuts of its faces together."]}}